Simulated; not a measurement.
{"property": "capture of carriers at a defect's level", "host": "β-Si₃N₄", "formula": "Si3N4", "space_group": "P6_3/m", "defect": "Tc on a site of Si", "symbol": "Tc_Si", "level": "(+2/+1)", "series": ["Capture at the levels of Tc_Si in β-Si₃N₄", "Capture at the (+2/+1) level of Tc_Si in β-Si₃N₄, alone and with a neighbouring defect", "Capture at the (+2/+1) level of defects on a site of Si in β-Si₃N₄", "Capture at the (+2/+1) level of Tc on a cation's site, in several hosts"], "method": "Every value is calculated by DFT, and not measured, in our plane-wave PAW DFT code. Each is under its method's name: the screened hybrid HSE06; DD-r²SCAN, which is r²SCAN with a share of 1/ε∞ = 0.248 of unscreened exact exchange; the middle-range hybrid HISS; or plain r²SCAN, whose gap is too narrow. The cell has 168 sites, on r²SCAN's lattice, with one mean-value k-point and smooth cutoffs centred on 480 eV (HSE06 and HISS) and 510 eV (DD-r²SCAN and r²SCAN). Each charge's start came from a search of many sites, shapes and spins in r²SCAN and HSE06. HSE06 relaxed those starts. To find two states that a downhill path joins, one charge's structure is then given the other charge and relaxed. Each method relaxed both states at those spins, and followed each along the line through the minima, with closed shells kept unpolarised. Lower electronic states were searched for at both minima's structures, and not at the other points. The points take a looser SCF tolerance than the default, which moved a test's energy by under 0.2 meV. Where the carrier leaves its orbital on the defect, the difference of the two curves is extended as a straight line. Levels have Kumagai and Oba's correction (Phys. Rev. B 89, 195205), and count from that method's own band edges. The ions beyond the cell are added, as a second vibration that a point charge displaces, to the relaxation energies, Huang–Rhys factors, light, barriers and cross-sections. Cross-sections follow Alkauskas, Yan and Van de Walle (Phys. Rev. B 90, 075202), on each method's anharmonic curves. All take HSE06's electron–phonon coupling with the bands within 26 meV of the edge, uncorrected for the cell's charge, and a point charge's Sommerfeld factor at HSE06's harmonic mean mass. That analysis is by our own code. There is no spin–orbit coupling, dispersion term, vibrational entropy or narrowing of the gap by vibrations.", "lab_check": {"result": "This kind missed most of the marks that were set before it was compared with measurements. Only its levels passed. The figures are HSE06's, mostly for Si, Ge and GaN, and no gate oxide or silicon nitride was checked.", "levels": "Passed in HSE06 and DD-r²SCAN, and missed in the other two. 55 of 57 were found, and missed by 0.13 eV on average (10% of the gap), and by up to 0.67. DD-r²SCAN's missed by 0.13, HISS's by 0.18 and r²SCAN's by 0.28. Differences within a host missed by 0.14 eV, which is 90% of their mean size, though those over 0.2 eV had the right sign in 93% of pairs. The only three in oxides (Ga₂O₃ and ZnO) were all about 0.4 eV too shallow (34 to 71% of their depth). HSE06's gaps of GaN and AlN are 8% too narrow, and the other hybrids' 5 to 16% too wide. Oxides' gaps may be further off.", "relaxation_energies": "Missed. 20 were too large by 0.17 eV on average (53% of the measured mean), as an offset and not a factor, and the other hybrids' were larger still. In GaN about 0.07 eV of that comes from how the measured ones are defined. Changes within a host were good to 28%, and those over 0.1 eV had the right sign in 96% of pairs. Ten phonon energies were 37% too low, largely as they leave out the ions beyond the cell.", "light": "Missed. All 16 energies were too low, by 0.45 eV on average (17%; DD-r²SCAN's missed by 12% and HISS's by 11%) and by up to 1.3 in ZnO, though changes over 0.2 eV within a host all had the right sign. Ten widths in GaN were within 11% on average, but their order was unreliable.", "cross_sections": "Missed badly. 30 of 44 got a value. The 16 that release under three times their relaxation energy were off by a median factor of 10, and by up to 10⁵. The other 14 were off by a median factor of about 6,000, and by up to 10¹⁰ or more, nearly all too low, as were all 7 at attractive centres.", "barriers": "Missed. The cross-sections' own had a value for only 11, which missed by 0.02 eV on average, or as much as their size. Of the 16 classical barriers on the curves, 8 were under 0.1 eV, and the rest were 0.12 to 2.3 eV. So a high barrier or a small cross-section here doesn't show that the real capture is slow."}, "known_error": "A random sample, of 69 levels of 25 defects, was repeated in HSE06 in a cell about twice as large, at one k-point. In gaps over 2 eV the levels moved by 0.3% of the gap on average, the relaxation energies by 1.5% of their mean and the barriers by 5% of theirs. In narrower gaps those were 1.3%, 7% and 27%, the last mostly in a few cases. Cross-sections typically moved under twofold, but at worst by over 10⁵ (in Ge). By the later, fuller set of those repeats, about one in nine distances between the minima, and one in seven Huang–Rhys factors, moved by 10% or more. Searching 26 crossings in all coordinates changed their barriers by about 20% of their mean, and lowered 5 by over 0.1 eV. In a small cell, VASP's HSE06 repeated 172 sums of the two relaxation energies to 0.3% of their mean in the wider gaps, and to 0.5% in the narrower. In one more it ended in another electronic state, and was 55% higher. A barrier that rests on an extended curve is rough. Searching 47 defects again, with three times the random moves, found a state that was over 0.1 eV lower at 5 of their 154 stable charges (3%), all in oxides.", "definitions": "Q is the mass-weighted distance along the straight line from the higher charge's minimum (x = 0) to the lower's (x = 1). A charge's relaxation energy is its energy at the other's structure above its own minimum. Its phonon energy is from the cell's curvature along Q about that minimum, and its Huang–Rhys factor counts the phonons in its relaxation. A barrier on the curves is the least classical energy at which the two states meet, with the carrier at its band's edge. Tunnelling or a crossing off the line can make a real activation energy far lower, and a repulsive centre's field adds to it. Marcus's is (released − λ)²/4λ, for the mean relaxation energy λ, where the two are within twofold. A capture is inverted if it releases more than the final charge's relaxation energy. Light's energies are vertical ones, between the level and that band's edge. They're given where they lie in the gap and both charges keep the carrier on the defect, and don't show that it glows. A width is at half height, for a Gaussian. It takes one vibration along the line for all those in the cell, and so is narrower than they would give wherever soft and stiff ones both take part. A cross-section is for direct capture by many phonons alone, into one final structure, and is the coefficient over √(3kT/m), with the density-of-states mass. It leaves out capture through excited or hydrogen-like states, other vibrations, Auger capture and light, so a real one can be far larger. The carrier is taken to be in its band, though many oxides trap holes by themselves. A host's atom between the sites, with an empty site beside it, has sometimes just swung aside by about 1 Å, with its bonds whole. A small v is a vacancy.", "notes_with_values_in_HSE06_unless_they_name_another_method": ["Some of these results are doubtful; see the notes after them."], "band_gap_eV": {"HSE06": 5.77, "DD-r²SCAN": 6.95, "HISS": 6.62, "r²SCAN": 4.99}, "level_above_valence_band_eV": {"HSE06": 0.24, "DD-r²SCAN": 0.55, "HISS": 0.35, "r²SCAN": -0.13}, "distance_between_the_minima_u½Å": {"HSE06": 1.5, "DD-r²SCAN": 1.4, "HISS": 1.43, "r²SCAN": 1.43}, "longest_move_of_an_atom_Å": {"HSE06": 0.11, "DD-r²SCAN": 0.1, "HISS": 0.11, "r²SCAN": 0.11}, "part_of_each_relaxation_energy_from_ions_beyond_the_cell_eV": 0.21, "states": [{"charge": 2, "net_spin_μB": 1, "structure_in_HSE06": "One Tc lies on a 4-fold site of Si, with 4 N at 1.82 to 1.86 Å.", "relaxation_is_a_rough_one_from_an_extended_curve_in": "r²SCAN", "relaxation_energy_eV": {"HSE06": 0.69, "DD-r²SCAN": 0.71, "HISS": 0.76, "r²SCAN": 0.58}, "phonon_energy_meV": {"HSE06": 43, "DD-r²SCAN": 47, "HISS": 48, "r²SCAN": 40}, "Huang_Rhys_factor": {"HSE06": 13.0, "DD-r²SCAN": 12.0, "HISS": 13.0, "r²SCAN": 11.0}}, {"charge": 1, "net_spin_μB": 2, "structure_in_HSE06": "One Tc lies on a 4-fold site of Si, with 4 N at 1.83 to 1.92 Å.", "relaxation_energy_eV": {"HSE06": 0.72, "DD-r²SCAN": 0.74, "HISS": 0.79, "r²SCAN": 0.63}, "phonon_energy_meV": {"HSE06": 44, "DD-r²SCAN": 48, "HISS": 49, "r²SCAN": 42}, "Huang_Rhys_factor": {"HSE06": 13.0, "DD-r²SCAN": 13.0, "HISS": 13.0, "r²SCAN": 12.0}}], "electron_capture": {"reaction": "Tc_Si(+2) + e⁻ → Tc_Si(+1)", "centre": "attractive", "energy_released_eV": {"HSE06": 5.53, "DD-r²SCAN": 6.41, "HISS": 6.27, "r²SCAN": 5.12}, "barrier_rests_on_an_extended_curve_in": "HSE06 and r²SCAN", "barrier_on_the_curves_eV": {"HSE06": "over 2.5", "DD-r²SCAN": "over 2.5", "HISS": "over 2.5", "r²SCAN": "over 2.5"}, "Marcus's_barrier_eV": {"HSE06": "over 2.5", "DD-r²SCAN": "over 2.5", "HISS": "over 2.5", "r²SCAN": "over 2.5"}, "emitted_light_eV": {"HSE06": 4.81, "DD-r²SCAN": 5.66, "HISS": 5.48, "r²SCAN": 4.49}, "its_width_at_0_K_eV": {"HSE06": 0.52, "DD-r²SCAN": 0.54, "HISS": 0.55, "r²SCAN": 0.5}, "doubts_on_the_cross_section": "In HSE06 the capture releases over three times its relaxation energy, where one vibration gives far too little, and other routes usually take over. The coupling along the line is very weak, as it is where symmetry forbids it, so other vibrations, or a band just past the edge, may carry the capture. An attractive centre often captures much faster through its hydrogen-like states.", "direct_multiphonon_cross_section_at_300_K_cm²": {"HSE06": "under 1e-24", "DD-r²SCAN": "under 1e-24", "HISS": "under 1e-24", "r²SCAN": "under 1e-24"}, "in_HSE06": {"coupling_eV_per_u½Å": 0.0001, "coupling_taken_at": "Tc_Si(+1)", "Sommerfeld_factor_at_300_K": 29.0}}, "hole_capture": {"reaction": "Tc_Si(+1) + h⁺ → Tc_Si(+2)", "centre": "repulsive", "energy_released_eV": {"HSE06": 0.24, "DD-r²SCAN": 0.55, "HISS": 0.35, "r²SCAN": -0.13}, "barrier_on_the_curves_eV": {"HSE06": 0.08, "DD-r²SCAN": 0.01, "HISS": 0.06}, "Marcus's_barrier_eV": {"HSE06": 0.08, "DD-r²SCAN": 0.01, "HISS": 0.06, "r²SCAN": 0.22}, "absorbed_light_that_frees_the_carrier_eV": {"HSE06": 0.96, "DD-r²SCAN": 1.29, "HISS": 1.14, "r²SCAN": 0.5}, "doubts_on_the_cross_section": "With the coupling at Tc_Si(+1) instead, HSE06 gives 6e-21 cm².", "direct_multiphonon_cross_section_at_300_K_cm²": {"HSE06": 9.2e-23, "DD-r²SCAN": 7.8e-22, "HISS": 1.7e-22, "r²SCAN": "under 1e-24"}, "its_range_among_the_hybrids_in_decades": 0.9, "in_HSE06": {"coupling_eV_per_u½Å": 0.0011, "coupling_taken_at": "Tc_Si(+2)", "Sommerfeld_factor_at_300_K": 0.00019, "coefficient_at_300_K_cm³_per_s": 1.1e-15, "cross_section_cm²": {"150 K": 4.7e-24, "450 K": 4e-22}, "its_activation_energy_near_300_K_eV": 0.1}}, "agreement_between_methods": {"the_level_lies": {"in the gap's lower half": "HSE06, DD-r²SCAN and HISS", "outside the gap": "r²SCAN"}, "the_lower_barrier_on_the_curves_is": {"the hole's": "HSE06, DD-r²SCAN, HISS and r²SCAN"}, "the_electron's_capture_is": {"inverted": "HSE06, DD-r²SCAN, HISS and r²SCAN"}, "the_hole's_capture_is": {"not inverted": "HSE06, DD-r²SCAN, HISS and r²SCAN"}, "range_of_λ_among_the_hybrids_as_percent_of_its_mean": 10}, "atoms_in_HSE06": {"orbital_that_takes_the_carrier": "By Löwdin's projections at x = 0.5 and one k-point, which can make like atoms differ, it has 46% on Tc1 (mostly d), 16% on N2 (mostly p), 16% on N1 (mostly p) and 6% on N3 (mostly p), and 2% on the half of the atoms that is furthest from the defect.", "bonds_and_near_distances_that_change_most_Å_from_+2_to_+1": ["N1–Tc1 1.817 → 1.881", "N2–Tc1 1.817 → 1.881", "N4–Tc1 1.855 → 1.916", "N1–Si3 1.806 → 1.745", "N2–Si2 1.805 → 1.745", "N1–Si1 1.780 → 1.732"], "columns": "atom | place at x = 0, in Å from the defect's middle | move to x = 1, in Å | moments at x = 0 and 1, in μB | Bader charges likewise", "nearest_atoms": ["Tc1 | 0.00 0.00 0.00 | 0.11 -0.01 0.00 | 0.66 1.35 | 2.05 1.93", "N1 | -0.07 0.91 1.57 | -0.05 0.03 0.04 | 0.01 0.12 | -1.75 -1.93", "N2 | -0.07 0.91 -1.57 | -0.05 0.03 -0.04 | 0.01 0.12 | -1.75 -1.93", "N3 | 1.40 -1.18 0.00 | 0.06 -0.07 0.00 | 0.01 0.04 | -1.76 -1.86", "N4 | -1.49 -1.11 0.00 | 0.03 -0.01 0.00 | 0.18 0.13 | -1.82 -1.94", "Si1 | -0.04 -0.13 3.02 | -0.03 0.03 -0.02 | 0.01 0.02 | 3.19 3.19", "Si2 | -0.26 2.70 -1.48 | -0.01 -0.03 -0.01 | 0.01 0.02 | 3.18 3.19", "Si3 | -0.26 2.70 1.48 | -0.01 -0.03 0.01 | 0.01 0.02 | 3.18 3.19"]}, "curves_in_HSE06": {"columns": "x | Q in u½Å | the cell's energy in eV above its own minimum, of Tc_Si(+2) | of Tc_Si(+1). Brackets mark a point that the curve leaves out, as one charge's electrons are changing their state there or before it, and a dash one that wasn't obtained.", "points": ["-2.27 | -3.39 | 2.599 | (4.829)", "-1.67 | -2.49 | 1.401 | 3.320", "-1.10 | -1.64 | 0.602 | 2.119", "-0.53 | -0.80 | 0.142 | 1.171", "0.00 | 0.00 | 0.000 | 0.510", "0.25 | 0.37 | 0.031 | 0.290", "0.50 | 0.75 | 0.123 | 0.130", "0.75 | 1.12 | 0.274 | 0.033", "1.00 | 1.50 | 0.485 | 0.000", "1.52 | 2.27 | (1.012) | 0.143", "2.06 | 3.08 | – | 0.603", "2.61 | 3.90 | – | 1.400", "3.19 | 4.77 | – | 2.598"]}, "host_crystal": {"primitive_cell_Å": ["0.0000 0.0000 -2.9061", "3.8027 -6.5865 0.0000", "-7.6055 0.0000 0.0000"], "supercell_matrix": [[0, 2, 1], [0, 1, -1], [-4, -1, 0]], "nearest_image_Å": 13.2, "means_over_directions_in_r²SCAN": {"optical_permittivity": 4.02, "static_permittivity": 7.75, "mean_longitudinal_optical_phonon_meV": 130}, "masses_of_one_band_and_valley_in_HSE06": {"electron": {"density_of_states": 0.71, "harmonic_mean": 0.47}, "hole": {"density_of_states": 1.0, "harmonic_mean": 0.96}}}, "notes_on_the_results": {"notes_with_values_in_HSE06_unless_they_name_another_method": ["In r²SCAN the level lies outside the gap, so one of the two charges would give up its carrier to a band."]}, "run_times": ["HSE06 relaxation and search for lower electronic states in our DFT code, 3 runs (168 atoms): 19 to 21 s each on one H100.", "HSE06 in our DFT code: both charges' relaxations, the points of both curves, and the searches for lower electronic states (168 atoms): 145 s on one H100.", "HSE06 relaxation of the perfect supercell, and band edges in the primitive cell, in our DFT code (168 atoms): 27 s on one H200.", "HSE06 electron–phonon couplings with the band edges in our DFT code (168 atoms): 128 s on one H100.", "DD-r²SCAN in our DFT code: both charges' relaxations, the points of both curves, and the searches for lower electronic states (168 atoms): 215 s on one H100.", "DD-r²SCAN relaxation of the perfect supercell, and band edges in the primitive cell, in our DFT code (168 atoms): 17 s on one H200.", "HISS in our DFT code: both charges' relaxations, the points of both curves, and the searches for lower electronic states (168 atoms): 190 s on one H100.", "HISS relaxation of the perfect supercell, and band edges in the primitive cell, in our DFT code (168 atoms): 37 s on one H200.", "r²SCAN in our DFT code: both charges' relaxations, the points of both curves, and the searches for lower electronic states (168 atoms): 1,025 s on 32 vCPUs (Intel Xeon).", "r²SCAN relaxation of the perfect supercell, and band edges in the primitive cell, in our DFT code (168 atoms): 12 s on 32 vCPUs (AMD EPYC)."]}